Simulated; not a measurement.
{"formula": "Y4NiRh2", "space_group": "R-3m", "property": "plasma frequency and Fermi velocity", "method": {"name": "r²SCAN", "program": "The DFT code and BoltzTraP2 26.3.1", "known_error": "In our tests on 28 metals, its plasma frequencies missed the measured ones by 13% in the median and were mostly too high, most of all in the magnets Fe and FeSn, at 1.7 and 2.6 times the measured."}, "notes": ["BoltzTraP2 interpolated the bands from 144 irreducible k-points. The sums over the Fermi surface are at 300 K, without spin–orbit coupling. The plasma frequency is Drude's, unscreened. All electrons are taken to have one mean free path λ, which isn't calculated. Correlations that make electrons heavier are left out."], "structure": {"cell": {"a": 4.781, "c": 23.667}, "sites": [["Y", "6c", 0, 0, 0.1247], ["Y", "6c", 0, 0, 0.3754], ["Ni", "3a", 0, 0, 0], ["Rh", "6c", 0, 0, 0.2516]], "relaxed_in": "r²SCAN", "starting_structure": "a calculated one from the Alexandria database"}, "values": {"plasma_frequency_eV": 3.99, "rms_fermi_velocity_1e5_m_per_s": 5.42, "resistivity_times_mean_free_path_1e-16_ohm_m2": 17.1, "lowest_plasma_frequency_eV": 3.85, "highest_plasma_frequency_eV": 4.06, "resistivity_times_mean_free_path_along_best_axis_1e-16_ohm_m2": 16.7, "resistivity_times_mean_free_path_along_worst_axis_1e-16_ohm_m2": 17.8}, "ground_state": {"method": "r²SCAN", "program": "dft", "energy_above_hull_meV_per_atom": 39, "magnetic_order": "none"}, "notes_on_the_results": {"notes": ["The plasma frequency is 4.06 eV in the ab plane and 3.85 along c, with a root mean square of 3.99. On their own k-mesh, these sums have 0.46 states per eV and atom at the Fermi level.", "The resistivity times λ is 16.7 × 10⁻¹⁶ Ω m² in the ab plane and 17.8 along c, with a harmonic mean of 17.1."]}, "run_times": {"this_property": ["r²SCAN single point with band energies, 2 runs (7 atoms, 256 k-points): 9 s (bands at 144 k-points) and 12 s (bands at 58 k-points) on 4 vCPUs (AMD EPYC).", "r²SCAN single point with band energies (7 atoms, 256 k-points, bands at 320 k-points): 12 s on 16 vCPUs (AMD EPYC).", "BoltzTraP2, band interpolation and Boltzmann transport, 2 runs (7 atoms): 3 s (4 bands, 58 irreducible k-points) and 3 s (5 bands, 144 irreducible k-points) on 4 vCPUs (AMD EPYC).", "Together these used 5.0 vCPU-minutes."]}}